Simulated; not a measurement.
{"film": "amorphous SiO₂ of ordinary density, built by bond switching", "guest": "Au", "charge": "0", "method": "Plane-wave PAW DFT in our DFT code, at Γ, in fixed periodic cells with one added atom of the guest. Many starts were proposed by a learned potential, and r²SCAN found every structure here, with a cutoff of 330 eV, coarse grids and a held total spin. Energies are single points at those structures, with a free spin and the program's search for lower electronic states, in r²SCAN, r²SCAN+rVV10 and PBEsol at 570 eV, and in HSE06 and DD-PBE0 at 510 eV. (The cutoffs are smooth, and the program's warnings quote their upper ends, 10% higher.) Another method may prefer another site, spin or path than r²SCAN's. DD-PBE0 is PBE0 with 1/ε∞ of exact exchange, here 0.47. A full shell with a wide gap was tested for a magnetic state only in r²SCAN. There is no spin–orbit coupling, and no thermal or zero-point term. A cell's highest filled and lowest empty Kohn–Sham levels are given where they lie at the guest, shifted for its images, which can put them outside the gap.", "cells": "The film is modelled by 5 periodic cells, with no surface, which were chosen from 12 for a low energy and a wide gap. Each was built from chosen groups, with no dangling bond, by Wooten, Winer and Weaire's bond switching on our own rough springs, at a chosen 2.2 g/cm³, so its chemistry is assumed, and a deposited film has more defects. The learned potential PET-MAD-S 1.6 then relaxed each, with or without a brief anneal, and kept whichever of 50 or more local disturbances lowered it, and r²SCAN+rVV10 relaxed it to zero stress. This record uses 2 of them.", "check_against_measurements": "This film and charge haven't been checked. In the method's main check, which it missed, singly charged ions' barriers in SiO₂ and As₂Se₃ were about a quarter too low. Six looser comparisons were from 56% too low to 31% too high, and four disputed or doubtful measurements were missed by factors of 2 to 9.", "known_errors": "Cells' barriers scatter by a median 21% of their mean. A missed chain leaves a barrier too high, and a missed site too low. Searched twice as hard from another seed, 11 barriers under 2.8 eV moved by a mean of 7% (37% at worst). Higher ones are usually too high: 11 moved by a mean of 12% (39% at worst), mostly downwards. The RPA, at r²SCAN's structures, differed from 113 full shells' barriers by a mean of 4%, and VASP's r²SCAN from 14 barriers by 1%. In cells four times as large, 9 barriers at charge +1 moved by a mean of 1.4%, and 3 other saddles weren't found again. Real films have rarer and deeper traps, and other defects, than a few small cells do.", "film_alone": {"atoms_in_a_cell": {"Si": 36, "O": 72}, "density_g_per_cm3": 2.27, "r²SCAN_permittivity_at_Γ_as_a_median_of_three_cells": {"static": 3.81, "optical": 2.13}, "gap_at_Γ_eV": {"r²SCAN": 6.45, "r²SCAN+rVV10": 6.32, "PBEsol": 5.72, "HSE06": 7.55, "DD-PBE0": 10.63}}, "definitions": "A cell's barrier is the highest top on the lowest chain of hops found that takes the guest from its lowest site to a site at least 10 Å away, and counts from the lowest site. The search, in r²SCAN, pulled the guest from the low sites in many directions, ran elastic bands between some of them, converged the saddles that mattered, and relaxed to both sides of each. The other methods were run only at the first site and r²SCAN's one or two highest tops, so they can miss their own highest. It's that atom's own barrier, with no field and no other defect. The charge is the whole cell's, and the barrier has no correction for its images. The film's strain energy is that of its atoms as they stand, with the guest taken away, over the untouched film. Its lasting change compares the last site with the first, each emptied and relaxed. Two of the film's atoms count as bonded up to 0.33 Å over their covalent radii's sum, unless both are Si, Ge, B or P and they share two or more N, O or C neighbours. A bond is listed as broken or made only if their distance also changes by over 0.5 Å, and a metal's contacts with metals, Si or Ge aren't listed.", "this_charge's_mean_energy_over_the_stablest_at_mid-gap_eV": {"r²SCAN": 0.0, "HSE06": 0.25}, "mean_barrier_eV": {"r²SCAN": 0.63, "r²SCAN+rVV10": 0.63, "PBEsol": 0.43, "HSE06": 0.68, "DD-PBE0": 0.71}, "methods_spread_percent_of_r²SCAN's": 44, "methods_agree_on_the_cells'_order": true, "rates": {"about": "log₁₀ of the rate a second of such a move, from each method's mean barrier, with an assumed prefactor of 10¹³ a second, no field, and the film and the charge unchanged. An error of 0.2 eV is 1.5 powers of ten at 400 °C.", "100 °C": {"r²SCAN": 4.5, "r²SCAN+rVV10": 4.5, "PBEsol": 7.2, "HSE06": 3.8, "DD-PBE0": 3.4, "r²SCAN's_slowest_and_fastest_cells": [-0.5, 9.6]}, "400 °C": {"r²SCAN": 8.3, "r²SCAN+rVV10": 8.3, "PBEsol": 9.8, "HSE06": 7.9, "DD-PBE0": 7.7, "r²SCAN's_slowest_and_fastest_cells": [5.5, 11.1]}}, "by_cell": {"cell 1": {"search": "147 pulls and 3 bands met 24 sites and 6 converged saddles, in 3,328 force calls, until nothing was left to try.", "barrier_eV": {"r²SCAN": 0.25, "r²SCAN+rVV10": 0.28, "PBEsol": 0.17, "HSE06": 0.24, "DD-PBE0": 0.23}, "r²SCAN": {"lowest_site": {"film's_bonds_changed": "none", "neighbours_Å": "none (the nearest is O at 3.03)", "guest's_Bader_charge_e": 0.02, "cell's_moment_μB": 1.0, "guest's_Hirshfeld_moment_μB": 0.75, "highest_filled_level": {"over_the_film's_valence_edge_eV": 2.64, "share_on_the_guest": 0.73}, "lowest_empty_level": {"over_the_film's_valence_edge_eV": 3.71, "share_on_the_guest": 0.72}, "film's_strain_energy_eV": 0.01, "atoms_within_3.6_Å_of_the_guest_xyz": "O -0.49 -1.95 2.27; O -1.22 1.30 2.52; O -0.04 -1.46 -2.75; O -0.72 1.07 -2.86; O 1.31 0.54 3.01; O 2.47 -0.84 -2.26; Si -1.14 -0.43 -3.32"}, "highest_top": {"distance_from_the_lowest_site_Å": 5.2, "film's_bonds_changed_since_then": "none", "neighbours_Å": "none (the nearest is O at 2.85)", "guest's_Bader_charge_e": 0.01, "cell's_moment_μB": 1.0, "guest's_Hirshfeld_moment_μB": 0.72, "highest_filled_level": {"over_the_film's_valence_edge_eV": 2.99, "share_on_the_guest": 0.7}, "lowest_empty_level": {"over_the_film's_valence_edge_eV": 4.01, "share_on_the_guest": 0.69}, "film's_strain_energy_eV": 0.06, "atoms_within_3.6_Å_of_the_guest_xyz": "O -0.49 2.15 1.80; O 0.59 2.71 -0.68; O 0.09 -1.95 -2.14; O -0.02 -2.93 0.29; Si -0.24 3.27 0.61; Si -0.62 -3.07 -1.19; Si 0.13 -2.83 1.89; O -1.18 -2.07 2.47; O 1.52 -2.12 2.32"}, "hops": [{"top_eV": 0.25, "neighbours_at_the_top_Å": "none (the nearest is O at 2.85)", "next_site_eV": 0.08, "neighbours_there_Å": "none (the nearest is O at 2.92)", "guest_moves_Å": 7.5, "film's_largest_move_Å": 0.1, "lesser_sites_passed": 2}, {"top_eV": 0.22, "neighbours_at_the_top_Å": "none (the nearest is O at 2.73)", "next_site_eV": 0.07, "neighbours_there_Å": "none (the nearest is O at 2.80)", "guest_moves_Å": 5.9, "film's_largest_move_Å": 0.1, "lesser_sites_passed": 1}], "film's_bonds_changed_at_the_end": "none", "lasting_change_in_the_film_eV": 0.0}}, "cell 2": {"search": "189 pulls and 4 bands met 31 sites and 4 converged saddles, in 4,149 force calls, of which the last 3,586 gained little or nothing.", "barrier_eV": {"r²SCAN": 1.0, "r²SCAN+rVV10": 0.98, "PBEsol": 0.7, "HSE06": 1.11, "DD-PBE0": 1.18}, "r²SCAN": {"lowest_site": {"film's_bonds_changed": "none", "neighbours_Å": "none (the nearest is O at 2.71)", "guest's_Bader_charge_e": 0.02, "cell's_moment_μB": 1.0, "guest's_Hirshfeld_moment_μB": 0.7, "highest_filled_level": {"over_the_film's_valence_edge_eV": 2.86, "share_on_the_guest": 0.68}, "lowest_empty_level": {"over_the_film's_valence_edge_eV": 3.88, "share_on_the_guest": 0.67}, "film's_strain_energy_eV": 0.03, "atoms_within_3.6_Å_of_the_guest_xyz": "O -2.42 -0.57 1.07; O 0.62 -2.04 -1.91; O 0.75 3.01 0.22; O 2.66 1.51 1.29; Si 2.29 2.47 0.07; O 2.54 -0.93 2.05; O 2.43 1.91 -1.46; O 2.54 -2.35 -0.23; O 1.21 0.54 -3.28; Si -3.33 0.79 0.91"}, "highest_top": {"distance_from_the_lowest_site_Å": 3.5, "film's_bonds_changed_since_then": "none", "neighbours_Å": "O 2.47", "guest's_Bader_charge_e": -0.0, "cell's_moment_μB": 1.0, "guest's_Hirshfeld_moment_μB": 0.59, "highest_filled_level": {"over_the_film's_valence_edge_eV": 3.55, "share_on_the_guest": 0.57}, "lowest_empty_level": {"over_the_film's_valence_edge_eV": 4.41, "share_on_the_guest": 0.55}, "film's_strain_energy_eV": 0.43, "atoms_within_3.6_Å_of_the_guest_xyz": "O -0.08 2.27 0.96; O -0.78 -2.57 0.10; O 1.57 -0.70 -2.10; O 0.77 0.21 2.69; O -0.94 -1.20 -2.38; Si -0.19 1.51 2.38; Si 0.26 -0.24 -2.93; O 0.03 1.35 -2.71; Si -1.08 -2.57 -1.50; O -1.75 1.08 2.56; O -1.24 -1.52 2.65; Si 0.32 -1.34 3.01; O 0.97 -2.54 2.12"}, "hops": [{"top_eV": 1.0, "neighbours_at_the_top_Å": "O 2.47", "next_site_eV": 0.02, "neighbours_there_Å": "none (the nearest is O at 3.20)", "guest_moves_Å": 6.9, "film's_largest_move_Å": 0.1}, {"top_eV": 0.81, "neighbours_at_the_top_Å": "Si 2.42, O 2.47, O 2.51", "next_site_eV": 0.0, "neighbours_there_Å": "none (the nearest is O at 2.71)", "guest_moves_Å": 5.7, "film's_largest_move_Å": 0.1, "lesser_sites_passed": 1}], "film's_bonds_changed_at_the_end": "none", "lasting_change_in_the_film_eV": 0.0}}}, "run_times": ["further relaxations at one charge, in r²SCAN at the searches' cutoff, in our DFT code, 2 runs (109 atoms): 65 to 93 s each on one H100.", "a stretch of the search for hops, in r²SCAN at the searches' cutoff, in our DFT code, 2 runs (109 atoms): 556 to 711 s each on one H100.", "single points in r²SCAN, with the search for lower states, in our DFT code, 4 runs (108 to 109 atoms): 126 to 436 s each on 8 vCPUs (AMD EPYC 9755).", "single points in r²SCAN, then r²SCAN+rVV10, then PBEsol, with the search for lower states, in our DFT code, 6 runs (109 atoms): 164 to 306 s each on 8 vCPUs (AMD EPYC 9755).", "single points in HSE06, then DD-PBE0, with the search for lower states, in our DFT code, 6 runs (109 atoms): 24 to 33 s each on one H100.", "relaxations of the film with the guest taken out, in r²SCAN at the searches' cutoff, in our DFT code, 2 runs (108 atoms): 68 to 96 s each on 4 vCPUs (AMD EPYC 9755)."]}